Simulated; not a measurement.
{"formula": "Na2Tl3AgCl6", "space_group": "C2/m", "property": "refractive index and optical absorption", "method": {"name": "r²SCAN+rVV10 by independent particles, moved to HSE06's gap, without excitons, local fields, phonons or spin–orbit coupling", "program": "dft", "known_error": "In our tests on 54 crystals with direct gaps over 1.2 eV, it missed the refractive index measured below the gap by 3% on average, while Abbe numbers were about a quarter too high, and absorption near the edge was often only half the measured."}, "notes": ["If p, d or f levels of Tl form a band edge, spin–orbit coupling mixes them, which can brighten a weak or forbidden transition, though not one that parity forbids, and can shrink the spread between polarisations.", "The onsets share the error of HSE06's gap. In our tests on ten halides of Tl or Pb, HSE06 without spin–orbit coupling missed the measured gap by 0.3 eV on average, either way.", "In our tests on five halides of Tl or Pb, HSE06's gap with the coupling was 0.4 to 1.0 eV narrower than the measured one.", "Coordinates of k are in the reciprocal axes of the conventional cell.", "The remaining notes are on the crystal's structure and ground state.", "r²SCAN+rVV10 puts Cu's and Ag's filled d levels too high, so such a compound's gap is typically 1 to 2 eV too narrow, and can close.", "With spin–orbit coupling a gap in r²SCAN+rVV10 is usually too narrow, so it needn't be nearer the real one than the gap without."], "caution": "Some of these results are doubtful; see the notes after them.", "structure": {"cell": {"a": 7.071, "b": 12.243, "c": 7.595, "beta": 108.09}, "sites": [["Na", "4g", 0, 0.1667, 0], ["Tl", "2c", 0, 0, 0.5], ["Tl", "4h", 0, 0.3333, 0.5], ["Ag", "2b", 0, 0.5, 0], ["Cl", "4i", 0.238, 0, 0.2094], ["Cl", "8j", 0.2353, 0.3343, 0.2086]], "relaxed_in": "r²SCAN+rVV10", "starting_structure": "a calculated one from the Alexandria database"}, "values": {"refractive_index_at_long_wavelengths": 1.97, "electronic_permittivity": 3.89, "refractive_index_at_589_nm": 2.04, "refractive_index_at_589_nm_by_polarisation": {"along b": 2.01, "along a": 2.02, "perpendicular to the ab plane": 2.08}, "birefringence_at_long_wavelengths": 0.057, "birefringence_at_589_nm": 0.067, "abbe_number": 20, "onset_of_direct_absorption_at_1_per_μm_eV": 3.65, "onset_above_band_gap_eV": 0.16, "onset_of_direct_absorption_at_10_per_μm_eV": 4.26, "direct_absorption_at_589_nm_per_μm": 0, "efficiency_of_an_ideal_solar_cell_0.5_μm_thick_by_direct_absorption_percent": 0.7}, "ground_state": {"method": "r²SCAN+rVV10", "program": "dft", "energy_above_hull_meV_per_atom": 40, "magnetic_order": "none"}, "notes_on_the_results": {"notes": ["Every transition is moved up by 0.77 eV, which makes the least direct gap 3.50 eV, as in HSE06. That is also its band gap.", "The transition across r²SCAN+rVV10's least direct gap, at the zone-boundary point k = (0, 1, 0), is weak: its Kane energy 2|p|²/m is 0.34 eV, as a mean over polarisations. The first transition at that point whose mean Kane energy is 1 eV or more lies 1.95 eV higher.", "Some polarisation reaches 1 per μm at 3.56 eV, and at 3.90 eV all of them do, a spread of 0.35 eV. The first polarisation lies at 9° from c and the last perpendicular to the bc plane, 82° apart.", "Up to 10 eV, the mean ε₂, smoothed by 0.1 eV, has peaks of 5.5 at 6.8 eV and 4.9 at 7.8 eV.", "Spin–orbit coupling, which is left out, narrows the least direct gap by 0.17 eV, and may move the onsets by as much."]}, "run_times": {"this_property": ["HSE06 single point with band energies (12 atoms, 36 k-points, bands at 5 k-points): 24 s on 16 vCPUs (Intel Xeon).", "r²SCAN+rVV10 single point with independent-particle optics (12 atoms, 63 k-points, 116 bands, k·p interpolation between the k-points): 82 s on 4 vCPUs (Intel Xeon).", "r²SCAN+rVV10 single point with independent-particle optics (12 atoms, 63 k-points, 1 k-point for the optics, 25 empty bands): 42 s on 4 vCPUs (Intel Xeon).", "Together these used 15 vCPU-minutes."]}}